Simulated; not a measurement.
{"kind": "the pinning of a ferroelectric domain wall by a point defect", "material": "GaN", "phase": "wurtzite (P6₃mc), whose non-polar parent has flat hexagonal layers. That phase is assumed, and needn't be the stable one, nor switch in practice", "condition": "on its own relaxed lattice", "wall": "180° wall on (21-30), an IDB* with a kink every 2½ cells, whose step moves those kinks", "defect": "Sc in place of Ga paired with Sc in place of Ga, neutral", "site": "at (0.333, 0.667, 0) and (−0.667, −0.333, 0) of the non-polar parent's cell", "method": "Plane-wave PAW DFT at 0 K, with no applied field and no zero-point energy, in our DFT code, whose builds are named with the runs below. The main method is r²SCAN+rVV10, on whose forces the structures were relaxed. The periodic cell has 216 sites and two walls, and is 28 Å long. Its vectors are held at the clean cell's, midway through a step. The defect repeats every 8.4 Å along the wall, one to 87 Å², and every energy is for that area. One wall was put at 8 places, 1.0 Å apart. At each, the defect began on its own site, wherever the switching had carried that, and its diffusion wasn't searched. Deep in a domain the defect lies 8.5 Å or more from either wall. Each time DFT relaxed it, the learned potential PET-MAD then relaxed 11 shaken copies, and DFT tried the lowest other forms that it found, and those from the wall's other places, if any. A wall's stated distance leaves out any slide or lean of under a fifth of a step. At its lowest place, the host's moves and any empty site count from a clean cell whose wall lies only about there, which can shift them by 0.1 Å or more. A climbing elastic band joins each place to the next. It began on the clean wall's path, and on another too where PET-MAD found a lower one from other orders of the moving rows. The values in r²SCAN, PBEsol, LDA and HSE06 are single points on the main method's structures, stretched to each one's own lattice, which tend to agree better than separate relaxations would. Our DFT code's energies are on a shifted 2×2×1 k-mesh, at a cutoff of 540 eV (510 in HSE06). Its search for lower electronic states was on for each of those points, which were closed shells, without spin.", "numerical_checks": "For 55 cases in AlN, GaN and ZnO, a cell of 1.5 or 2 times the area, with longer columns, changed 54 bindings by 0.012 eV on average (7% of their mean size, and 0.15 eV at most, though some under 0.04 eV rose by half or more), and one by 0.22 eV, or 46% (GaN's N vacancy with a charge of +3, which took another form in the wider cell). But the barrier through the defect, less the clean wall's, fell in 46 of the 47 that have one, on average by about 100% of its mean size, and in nine enough to change its sign. For three defects in PbTiO₃, at 2.25 times the area, those two changes were 27% and 87%. For six at HfO₂'s Pbca wall, at twice the area, they were 7% and 104%, and for a charged vacancy the second changed sign. At another of HfO₂'s (010) walls three bindings fell by 8 to 38%, most for a charged vacancy that had held the wall partway through a step. So barriers, and such bindings, hold only for the cell that is named. Other walls of fluorites, and the niobates, hadn't been compared so. In 16 cases VASP's bindings on the same structures differed by 4% on average. Three times as many shaken copies changed none of 15 defects in AlN, HfO₂ and PbTiO₃ by over 1 meV, but shakes can miss a lower form altogether. Only fluorites can have had such starts, and the method says if they did. ", "series": ["The 180° wall on (21-30), an IDB* with a kink every 2½ cells, whose step moves those kinks, in GaN, on its own relaxed lattice, with a defect at (0.333, 0.667, 0) and (−0.667, −0.333, 0) of the non-polar parent's cell, in a supercell of 216 sites, changing the defect"], "lab_check": "No measured barrier or binding energy was found, nor any directly measured wall energy, so those are unchecked. The main method met five of six marks on walls' structure and gap, which were set beforehand. At GaN's (10-10) wall one domain's Ga layers lie 7.5 pm along c from the other's N layers, against a measured 8 ± 1 (7% less), and the wall expands by 4.7 pm, against 0 ± 4, which is the miss (1.7% of the planes' spacing; Labat et al., doi:10.1021/acsnano.5b03857). That plane is lower than (11-20), as is seen. The gap there is unchanged within 0.4%, where luminescence suggests a fall of 0.55% (arXiv:1607.04036). That met its mark only barely, so small changes of a gap shouldn't be trusted. In GaN with 31% Sc, the steps between facing columns are 2% larger for the metals, and 15% smaller for N, than those imaged in a film that its authors modelled at that share (arXiv:2312.08645).", "frame": "The wall lies in the xy plane, with the domain A above it and B below, and a step moves it upwards, so that B grows. From the non-polar parent, A's cations are shifted against its anions towards +x, and B's towards −x, and at a 90° wall both towards +z as well. A row is a line of atoms along x.", "meanings": "The binding energy is how far the lowest of the wall's places lies below the defect deep in the domain that it prefers. It's about zero or negative for a defect that repels the wall. The highest climb is the largest rise from any place to a later one as the wall passes, where steps beyond those calculated are taken to have the clean barrier.", "binding_energy_eV": {"r²SCAN+rVV10": 0.119, "r²SCAN": 0.109, "PBEsol": 0.119, "LDA": 0.136, "HSE06": 0.105}, "energy_deep_in_B_less_that_deep_in_A_eV": {"r²SCAN+rVV10": 0.0, "r²SCAN": 0.0, "PBEsol": 0.0, "LDA": 0.0, "HSE06": 0.0}, "clean_wall's_barrier_eV": {"r²SCAN+rVV10": 1.138, "r²SCAN": 1.135, "PBEsol": 1.095, "LDA": 1.146, "HSE06": 1.137}, "highest_climb_to_pass_the_defect_upwards_and_downwards_eV": {"r²SCAN+rVV10": [1.257, 1.256], "r²SCAN": [1.243, 1.243], "PBEsol": [1.214, 1.214], "LDA": [1.281, 1.281], "HSE06": [1.242, 1.242]}, "agreement": "The methods agree on the sign of the defect's binding energy to the wall, and span 23% of the largest value. The methods agree on the sign of the highest climb to pass the defect, in the harder direction, less the clean wall's barrier, and span 22% of the largest value.", "as_the_wall_passes": {"states": ["defect deep in A", "wall 4.0 Å below the pair's middle", "top of band 1", "wall 2.9 Å below the pair's middle", "top of band 2", "wall 1.9 Å below the pair's middle", "top of band 3", "wall 0.9 Å below the pair's middle", "top of band 4", "wall 0.2 Å above the pair's middle", "top of band 5", "wall 1.2 Å above the pair's middle", "top of band 6", "wall 2.3 Å above the pair's middle", "top of band 7", "wall 3.3 Å above the pair's middle", "defect deep in B"], "energies_eV": {"r²SCAN+rVV10": [0.0, 0.008, 1.066, -0.111, 1.034, -0.119, 0.84, -0.089, 1.044, -0.088, 1.075, -0.078, 0.88, -0.115, 1.072, 0.004, 0.0], "r²SCAN": [0.0, 0.007, 1.066, -0.103, 1.039, -0.109, 0.855, -0.08, 1.051, -0.079, 1.081, -0.068, 0.895, -0.105, 1.074, 0.004, 0.0], "PBEsol": [0.0, 0.005, 1.007, -0.111, 0.99, -0.119, 0.806, -0.094, 0.991, -0.093, 1.024, -0.085, 0.837, -0.117, 1.012, 0.0, 0.0], "LDA": [0.0, 0.008, 1.05, -0.128, 1.024, -0.136, 0.827, -0.107, 1.032, -0.106, 1.062, -0.097, 0.86, -0.133, 1.054, 0.003, 0.0], "HSE06": [0.0, 0.006, 1.069, -0.1, 1.045, -0.106, 0.864, -0.079, 1.052, -0.077, 1.085, -0.068, 0.904, -0.102, 1.08, 0.003, 0.0]}}, "in_r²SCAN+rVV10": {"clean_wall_energy_mJ_per_m2": 390, "single_domain": {"lattice_Å": {"a": 3.177, "c": 5.174}, "change_of_polarisation_as_the_wall_passes_by_Berry_phases_µC_per_cm2": 268.4}, "deep_in_A": {"Sc in place of Ga": {"distances_to_the_nearest_counter_ions_Å": [2.04, 2.05, 2.06, 2.07, 3.16], "Bader_charge": 1.89}, "the second Sc in place of Ga": {"distances_to_the_nearest_counter_ions_Å": [2.03, 2.05, 2.06, 2.07, 3.16], "Bader_charge": 1.89}, "from_the_first_part_to_the_second_Å": [0.0, 0.63, -3.22], "furthest_move_of_a_host_atom": "N, by 0.16 Å"}, "deep_in_B": {"Sc in place of Ga": {"distances_to_the_nearest_counter_ions_Å": [2.04, 2.05, 2.06, 2.07, 3.16], "Bader_charge": 1.89}, "the second Sc in place of Ga": {"distances_to_the_nearest_counter_ions_Å": [2.03, 2.05, 2.06, 2.07, 3.16], "Bader_charge": 1.89}, "from_the_first_part_to_the_second_Å": [0.0, 0.63, -3.22], "furthest_move_of_a_host_atom": "N, by 0.16 Å"}, "at_the_lowest_of_the_wall's_places": {"Sc in place of Ga": {"distances_to_the_nearest_counter_ions_Å": [2.03, 2.05, 2.06, 2.07, 3.17], "Bader_charge": 1.89}, "the second Sc in place of Ga": {"distances_to_the_nearest_counter_ions_Å": [2.03, 2.03, 2.04, 2.11, 3.05], "Bader_charge": 1.89}, "from_the_first_part_to_the_second_Å": [-0.08, 0.63, -3.22], "furthest_move_of_a_host_atom": "N, by 0.17 Å"}}, "from_the_last_filled_level_to_the_first_empty_one_on_the_k-mesh_deep_in_A_deep_in_B_and_at_the_lowest_place_eV": {"r²SCAN+rVV10": [3.43, 3.43, 3.42], "HSE06": [4.26, 4.26, 4.25], "with_the_walls_and_no_defect": {"r²SCAN+rVV10": 3.39, "HSE06": 4.23}}, "structure_in_r²SCAN+rVV10": {"about": "The atoms within 3.9 Å of the first-named part of the defect at the lowest of the wall's places, in Å from it.", "atoms": ["Sc 0.000 0.000 0.000", "N -0.674 -0.686 -1.792", "N -0.647 -1.265 1.473", "N -0.641 1.923 0.336", "N 2.071 0.007 -0.050", "Ga -2.577 -1.209 1.381", "N -3.171 0.014 -0.029", "Ga -2.574 1.842 0.318", "Ga 0.030 -3.011 1.046", "Ga 0.030 2.427 2.072", "Ga 0.031 -0.606 3.141", "Ga 2.642 -1.196 1.352", "Ga -2.587 -0.621 -1.787", "Ga 0.013 -2.416 -2.105", "Ga 2.643 1.816 0.310", "Ga 0.039 3.065 -1.064", "Ga 2.651 -0.598 -1.807", "Sc -0.081 0.630 -3.220", "N -0.606 -3.567 -0.702", "N -0.605 1.205 3.445", "N 1.984 -0.593 3.087", "N 1.982 -2.994 1.007", "N 1.983 2.410 2.043", "N 2.001 -2.387 -2.108", "N 1.987 3.015 -1.081", "N -0.617 2.535 -2.773", "N 2.025 0.601 -3.180"]}, "run_times": ["r²SCAN+rVV10 relaxation of the unit cell in our DFT code, with starts or steps proposed by the learned potential PET-MAD, and its Berry phases (4 atoms): 25 s on 8 vCPUs (AMD EPYC).", "r²SCAN+rVV10 relaxations and elastic bands of a clean wall in our DFT code, with starts or steps proposed by the learned potential PET-MAD (108 atoms): 1,706 s on 8 vCPUs (AMD EPYC).", "r²SCAN+rVV10 single points in our DFT code, with a search for lower electronic states (108 atoms): 219 s on 8 vCPUs (AMD EPYC).", "r²SCAN+rVV10 relaxations and elastic bands of the clean wall in the defect's cell, in our DFT code, with starts or steps proposed by the learned potential PET-MAD (216 atoms): 3,558 s on 32 vCPUs (AMD EPYC).", "r²SCAN+rVV10 relaxations of the defect with the wall at one place, in our DFT code, with starts or steps proposed by the learned potential PET-MAD, 10 runs (216 atoms): 178 to 258 s each on 16 vCPUs (AMD EPYC).", "r²SCAN+rVV10 relaxations in our DFT code, where the defect's forms at the wall's places differed, from each other's: 9 s on 16 vCPUs (AMD EPYC).", "r²SCAN+rVV10 elastic bands of one step of the wall, in our DFT code, with starts or steps proposed by the learned potential PET-MAD, 7 runs (216 atoms): 1,032 to 1,921 s each on 16 vCPUs (AMD EPYC).", "r²SCAN+rVV10 single points in our DFT code, with a search for lower electronic states, 2 runs (216 atoms): 608 to 2,531 s each on 16 vCPUs (AMD EPYC).", "r²SCAN relaxation of the unit cell in our DFT code, with starts or steps proposed by the learned potential PET-MAD, and its Berry phases (4 atoms): 25 s on 8 vCPUs (AMD EPYC).", "r²SCAN single points in our DFT code, with a search for lower electronic states, 2 runs (216 atoms): 405 to 4,022 s each on 16 vCPUs (AMD EPYC).", "PBEsol relaxation of the unit cell in our DFT code, with starts or steps proposed by the learned potential PET-MAD, and its Berry phases (4 atoms): 22 s on 8 vCPUs (AMD EPYC).", "PBEsol single points in our DFT code, with a search for lower electronic states, 2 runs (216 atoms): 394 to 779 s each on 16 vCPUs (AMD EPYC).", "LDA relaxation of the unit cell in our DFT code, with starts or steps proposed by the learned potential PET-MAD, and its Berry phases (4 atoms): 28 s on 8 vCPUs (AMD EPYC).", "LDA single points in our DFT code, with a search for lower electronic states, 2 runs (216 atoms): 319 to 962 s each on 16 vCPUs (AMD EPYC).", "HSE06 relaxation of the unit cell in our DFT code, with starts or steps proposed by the learned potential PET-MAD (4 atoms): 28 s on 8 vCPUs (AMD EPYC).", "HSE06 single points in our DFT code, with a search for lower electronic states, 2 runs (216 atoms): 190 to 360 s each on one H200."]}